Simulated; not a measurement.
{"title": "Infrared bands before and after a step. Dissociative adsorption, on bare AlN(10-10): Hf(NMe₂)₄ dissociates at its bond to NMe₂", "sort": "dissociative adsorption", "process": "Steps of this sort occur in chemical vapour and atomic layer deposition. These molecules and this surface are one of many combinations that were calculated for comparison, and need not be a working process.", "equation": "Hf(NMe₂)₄ → Hf(NMe₂)₃* + NMe₂*", "notation": "A star marks what is bound to the surface. NMe₂ is dimethylamido.", "surface": "bare AlN(10-10)", "molecules": ["Hf(NMe₂)₄, tetrakis(dimethylamido)hafnium (TDMAH)"], "series": [{"series": "on several surfaces: Hf(NMe₂)₄ dissociates at its bond to NMe₂", "what_changes": "the surface", "here": "bare AlN(10-10)"}, {"series": "on bare AlN(10-10): M(NMe₂)₄ dissociates at its bond to NMe₂", "what_changes": "the central atom M", "here": "Hf"}, {"series": "on bare AlN(10-10): HfL₄ dissociates at its bond to L", "what_changes": "the ligand L", "here": "NMe₂"}], "method": {"structures": "The slab was cut from the bulk crystal, with 4 bilayers and a bare, relaxed back. The lowest 2 are held. The cell has r²SCAN+rVV10's own lattice constants. A learned potential (or in a few steps a rule) proposed the step's product, and r²SCAN+rVV10 in our DFT code relaxed it and the surface before the step. Lower forms may exist. The periodic cell is 10.56 by 9.95 Å at 118°, with about 10 Å of vacuum along z. For this record each method relaxed all but the 48 held atoms again, in that same cell, by our quasi-Newton optimiser on VASP's forces, to 0.015 eV/Å unless a doubt says otherwise.", "dft": "Plane-wave PAW DFT in VASP 6.6.1, with a cutoff of 520 eV, the Γ point alone, Gaussian smearing of 0.01 eV, a dipole correction, and no spin unless a note says so. A value is r²SCAN+rVV10's unless it names another method.", "vibrations": "Each method's force constants are from central differences of its forces, at ±0.03 Å, or ±0.015 Å for an H on C, N, O, F or another H. Only the atoms whose positions are listed move: the added and the reacting groups, some other groups whose bond to H the step stretches, shortens or turns, and some of the atoms that hold them. The others are held in place, and atoms that a translation of the slab relates share their constants.", "bands": "A band gathers nearby modes with one assignment, and gives their summed intensity and their mean wavenumber, weighted by the intensities of r²SCAN+rVV10's modes. Another method's modes, and those with every moving H replaced by D, are matched by overlap, and left out where that is poor. Modes under 300 cm⁻¹ aren't given, nor the slab's own, nor most that are dark because like groups move out of phase. A band's coupling is the kinetic energy that the held neighbours would have as free masses, as a share of its own. It's stated from 4%, where the band is less sure, and the band is left out from 8%, or from 30% for a ligand's own motion. Some that are given still lie among the slab's own phonons, and would mix with them.", "assignments": "Our code makes the assignments, by each bond's share of the potential energy and the bends' kinetic energies. Shares are rough for bends, and for bonds in a ring or a bridge, so a name with a share under half is unsure too. “On” lists a group's bonded neighbours, and a dash says nothing of a bond's order. Symmetric and antisymmetric compare a bridge's bonds to like atoms, and otherwise the like bonds of the atom that is named first. A skeletal bend changes the directions of the named atom's bonds to heavy atoms. Its share is scaled down above 1100 cm⁻¹, where such motion is mostly recoil. A force constant is the Cartesian one between the bond's two atoms, along the bond, and not a valence one.", "intensities": "An intensity is the usual double-harmonic one, per mole of cells, for only the named directions of the field. The normal one is from the slope of the whole cell's dipole, so it includes the slab's screening, and is that for a field in the vacuum. That slope is found from the forces in fields of ±0.1 V/Å in r²SCAN+rVV10, rev-vdW-DF2 and PBEsol, and otherwise from the displacements. The in-plane one sums both directions, from PBEsol's Born charges by perturbation theory, with no dipole correction. These are rough on so few k-points, and what their sum misses zero by is taken off the slab's own heavy atoms. ", "anharmonicity": "“With anharmonicity” is an estimate for stretches of H, which takes each bond as a Morse oscillator whose exponent is from DFT's forces at ±0.06 Å, with one exponent for all of a carbon's H. It's rough for hydrogen-bonded groups."}, "known_errors": ["Against 31 measured bands of groups on semiconductors, r²SCAN+rVV10's wavenumbers (with anharmonicity for stretches of H, and otherwise harmonic) are a median 0.6% off, or 12 cm⁻¹, with 12 too high. 30 are within 6%, and the worst is 7% off. Of 23 differences of 20 cm⁻¹ or more between like bands, 23 have the right sign, and their median error is 30%. That passed our marks, which were a median of 2.5%, nine in ten within 6%, four signs in five, and differences to 50%.", "Intensities weren't checked on surfaces. In 21 measured bands of 8 small gases, r²SCAN+rVV10's are a median 18% off, and lie between 0.7 and 1.6 times the measured ones, which are themselves unsure by 10 to 20%.", "On 10 structures, letting one more shell of atoms move moved the bands above 1200 cm⁻¹ by a median of under 0.1% (at most 0.9%), and moved or split the lower ones by a median 0.7% (at most 7.4%). The former's intensities of over 10 km/mol changed by a median of under 1% (at most 87%).", "On 10 structures, a cutoff of 800 eV with finer grids (or on a metal a finer k-mesh and semicore shells) moved the bands above 1200 cm⁻¹ by a median 0.4% (at most 0.9%), and moved or split the lower ones by a median 0.2% (at most 2.1%). The former's intensities of over 10 km/mol changed by a median 3% (at most 25%).", "Wavenumbers are unscaled, and are for this one structure at rest, with its periodic images moving in phase. Overtones, Fermi resonances, line widths, temperature, other conformers and sites, and coupling to groups that are held are all left out."], "after_the_step": {"moving_atoms": "Al₆HfC₈H₂₄N₆", "modes_given": "81 of 135", "bands": [{"assignment": "C–H stretch of CH₃ on N", "at": "C100", "modes": 1, "harmonic_per_cm": {"r²SCAN+rVV10": 3206, "rev-vdW-DF2": 3122, "PBEsol": 3112, "HSE06-D3(BJ)": 3240}, "with_anharmonicity_per_cm": 3074, "harmonic_with_D_per_cm": 2365, "normal_intensity_km_per_mol": {"r²SCAN+rVV10": 0.6, "rev-vdW-DF2": 0.4, "PBEsol": 0.5, "HSE06-D3(BJ)": 0.6}, "in_plane_intensity_km_per_mol": {"PBEsol": 3.5}, "bond_Å": {"r²SCAN+rVV10": 1.082, "rev-vdW-DF2": 1.09, "PBEsol": 1.094, "HSE06-D3(BJ)": 1.081}, "force_constant_eV_per_Å2": 32.0}, {"assignment": "C–H stretch of CH₃ on N", "at": "C107 C109", "modes": 2, "harmonic_per_cm": {"r²SCAN+rVV10": 3140, "rev-vdW-DF2": 3056, "PBEsol": 3035, "HSE06-D3(BJ)": 3170}, "range_per_cm": [3130, 3153], "with_anharmonicity_per_cm": 3007, "harmonic_with_D_per_cm": 2320, "normal_intensity_km_per_mol": {"r²SCAN+rVV10": 0.2, "rev-vdW-DF2": 0.3, "PBEsol": 0.5, "HSE06-D3(BJ)": 0.3}, "in_plane_intensity_km_per_mol": {"PBEsol": 19}, "bond_Å": {"r²SCAN+rVV10": 1.087, "rev-vdW-DF2": 1.095, "PBEsol": 1.1, "HSE06-D3(BJ)": 1.086}, "force_constant_eV_per_Å2": 30.9}, {"assignment": "antisymmetric C–H stretch of CH₃ on N", "at": "C98", "modes": 1, "harmonic_per_cm": {"r²SCAN+rVV10": 3107, "rev-vdW-DF2": 3025, "PBEsol": 2995, "HSE06-D3(BJ)": 3135}, "with_anharmonicity_per_cm": 2975, "harmonic_with_D_per_cm": 2300, "normal_intensity_km_per_mol": {"r²SCAN+rVV10": 0.0, "rev-vdW-DF2": 0.0, "PBEsol": 0.0, "HSE06-D3(BJ)": 0.0}, "in_plane_intensity_km_per_mol": {"PBEsol": 36}, "bond_Å": {"r²SCAN+rVV10": 1.092, "rev-vdW-DF2": 1.1, "PBEsol": 1.105, "HSE06-D3(BJ)": 1.091}, "force_constant_eV_per_Å2": 30.0}, {"assignment": "C–H stretch of CH₃ on N", "at": "C116", "modes": 1, "harmonic_per_cm": {"r²SCAN+rVV10": 3088, "rev-vdW-DF2": 3009, "PBEsol": 3008, "HSE06-D3(BJ)": 3116}, "with_anharmonicity_per_cm": 2959, "harmonic_with_D_per_cm": 2281, "normal_intensity_km_per_mol": {"r²SCAN+rVV10": 0.2, "rev-vdW-DF2": 0.1, "PBEsol": 0.6, "HSE06-D3(BJ)": 0.2}, "in_plane_intensity_km_per_mol": {"PBEsol": 23}, "bond_Å": {"r²SCAN+rVV10": 1.092, "rev-vdW-DF2": 1.1, "PBEsol": 1.103, "HSE06-D3(BJ)": 1.091}, "force_constant_eV_per_Å2": 29.7}, {"assignment": "C–H stretch of CH₃ on N", "at": "C98 C125", "modes": 2, "harmonic_per_cm": {"r²SCAN+rVV10": 3014, "rev-vdW-DF2": 2934, "PBEsol": 2929, "HSE06-D3(BJ)": 3050}, "with_anharmonicity_per_cm": 2881, "harmonic_with_D_per_cm": 2217, "normal_intensity_km_per_mol": {"r²SCAN+rVV10": 15, "rev-vdW-DF2": 27, "PBEsol": 23, "HSE06-D3(BJ)": 14}, "in_plane_intensity_km_per_mol": {"PBEsol": 24}, "bond_Å": {"r²SCAN+rVV10": 1.097, "rev-vdW-DF2": 1.106, "PBEsol": 1.109, "HSE06-D3(BJ)": 1.095}, "force_constant_eV_per_Å2": 28.6}, {"assignment": "antisymmetric C–H stretch of CH₃ on N", "at": "C100 C109 C118 C125 C127", "mixed_with": "C–H stretch of CH₃ on N (11%)", "modes": 7, "harmonic_per_cm": {"r²SCAN+rVV10": 2997, "rev-vdW-DF2": 2914, "PBEsol": 2927, "HSE06-D3(BJ)": 3036}, "range_per_cm": [2964, 3061], "by_field_per_cm": {"normal": 3005, "in_plane": 2994}, "with_anharmonicity_per_cm": 2866, "harmonic_with_D_per_cm": 2220, "normal_intensity_km_per_mol": {"r²SCAN+rVV10": 65, "rev-vdW-DF2": 58, "PBEsol": 28, "HSE06-D3(BJ)": 60}, "in_plane_intensity_km_per_mol": {"PBEsol": 170}, "bond_Å": {"r²SCAN+rVV10": 1.099, "rev-vdW-DF2": 1.108, "PBEsol": 1.11, "HSE06-D3(BJ)": 1.097}, "force_constant_eV_per_Å2": 28.1}, {"assignment": "antisymmetric C–H stretch of CH₃ on N", "at": "C116 C118", "share_percent": 75, "mixed_with": "C–H stretch of CH₃ on N (24%)", "modes": 2, "harmonic_per_cm": {"r²SCAN+rVV10": 2950, "rev-vdW-DF2": 2865, "PBEsol": 2879, "HSE06-D3(BJ)": 2988}, "range_per_cm": [2945, 2960], "by_field_per_cm": {"normal": 2959, "in_plane": 2948}, "with_anharmonicity_per_cm": 2820, "harmonic_with_D_per_cm": 2175, "normal_intensity_km_per_mol": {"r²SCAN+rVV10": 37, "rev-vdW-DF2": 31, "PBEsol": 34, "HSE06-D3(BJ)": 35}, "in_plane_intensity_km_per_mol": {"PBEsol": 130}, "bond_Å": {"r²SCAN+rVV10": 1.103, "rev-vdW-DF2": 1.112, "PBEsol": 1.114, "HSE06-D3(BJ)": 1.102}, "force_constant_eV_per_Å2": 26.8}, {"assignment": "symmetric C–H stretch of CH₃ on N", "at": "C100 C109 C116 C118 C125 C127", "modes": 6, "harmonic_per_cm": {"r²SCAN+rVV10": 2933, "rev-vdW-DF2": 2857, "PBEsol": 2863, "HSE06-D3(BJ)": 2974}, "range_per_cm": [2908, 2977], "by_field_per_cm": {"normal": 2926, "in_plane": 2935}, "with_anharmonicity_per_cm": 2801, "harmonic_with_D_per_cm": 2110, "normal_intensity_km_per_mol": {"r²SCAN+rVV10": 98, "rev-vdW-DF2": 91, "PBEsol": 100, "HSE06-D3(BJ)": 88}, "in_plane_intensity_km_per_mol": {"PBEsol": 500}, "bond_Å": {"r²SCAN+rVV10": 1.101, "rev-vdW-DF2": 1.11, "PBEsol": 1.112, "HSE06-D3(BJ)": 1.099}, "force_constant_eV_per_Å2": 27.4}, {"assignment": "C–H stretch of CH₃ on N", "at": "C98", "modes": 1, "harmonic_per_cm": {"r²SCAN+rVV10": 2896, "rev-vdW-DF2": 2811, "PBEsol": 2833, "HSE06-D3(BJ)": 2941}, "with_anharmonicity_per_cm": 2764, "harmonic_with_D_per_cm": 2095, "normal_intensity_km_per_mol": {"r²SCAN+rVV10": 0.8, "rev-vdW-DF2": 0.9, "PBEsol": 0.2, "HSE06-D3(BJ)": 0.8}, "in_plane_intensity_km_per_mol": {"PBEsol": 17}, "bond_Å": {"r²SCAN+rVV10": 1.106, "rev-vdW-DF2": 1.115, "PBEsol": 1.116, "HSE06-D3(BJ)": 1.104}, "force_constant_eV_per_Å2": 26.3}, {"assignment": "C–H stretch of CH₃ on N", "at": "C107", "modes": 1, "harmonic_per_cm": {"r²SCAN+rVV10": 2538, "rev-vdW-DF2": 2470, "PBEsol": 2457, "HSE06-D3(BJ)": 2639}, "with_anharmonicity_per_cm": 2401, "harmonic_with_D_per_cm": 1846, "normal_intensity_km_per_mol": {"r²SCAN+rVV10": 39, "rev-vdW-DF2": 36, "PBEsol": 34, "HSE06-D3(BJ)": 34}, "in_plane_intensity_km_per_mol": {"PBEsol": 1100}, "bond_Å": {"r²SCAN+rVV10": 1.139, "rev-vdW-DF2": 1.148, "PBEsol": 1.153, "HSE06-D3(BJ)": 1.131}, "force_constant_eV_per_Å2": 17.9}, {"assignment": "antisymmetric deformation of CH₃ on N", "at": "C98 C100 C107 C109 C116 C118 C125 C127", "share_percent": 79, "mixed_with": "umbrella of CH₃ on N (18%)", "modes": 17, "harmonic_per_cm": {"r²SCAN+rVV10": 1476, "rev-vdW-DF2": 1433, "PBEsol": 1411, "HSE06-D3(BJ)": 1487}, "range_per_cm": [1435, 1516], "by_field_per_cm": {"normal": 1497, "in_plane": 1474}, "harmonic_with_D_per_cm": 1071, "normal_intensity_km_per_mol": {"r²SCAN+rVV10": 22, "rev-vdW-DF2": 20, "PBEsol": 26, "HSE06-D3(BJ)": 26}, "in_plane_intensity_km_per_mol": {"PBEsol": 240}}, {"assignment": "umbrella of CH₃ on N", "at": "C98 C100 C107 C109 C116 C118 C125 C127", "share_percent": 76, "mixed_with": "antisymmetric deformation of CH₃ on N (22%)", "modes": 7, "harmonic_per_cm": {"r²SCAN+rVV10": 1429, "rev-vdW-DF2": 1388, "PBEsol": 1361, "HSE06-D3(BJ)": 1437}, "range_per_cm": [1385, 1455], "harmonic_with_D_per_cm": 1054, "normal_intensity_km_per_mol": {"r²SCAN+rVV10": 2.6, "rev-vdW-DF2": 2.4, "PBEsol": 3.3, "HSE06-D3(BJ)": 2.7}, "in_plane_intensity_km_per_mol": {"PBEsol": 72}}, {"assignment": "rock of CH₃ on N", "at": "C98 C100 C107 C109 C116 C118 C125 C127", "share_percent": 68, "modes": 4, "harmonic_per_cm": {"r²SCAN+rVV10": 1261, "rev-vdW-DF2": 1224, "PBEsol": 1218, "HSE06-D3(BJ)": 1277}, "range_per_cm": [1223, 1275], "by_field_per_cm": {"normal": 1268, "in_plane": 1250}, "harmonic_with_D_per_cm": 1158, "normal_intensity_km_per_mol": {"r²SCAN+rVV10": 33, "rev-vdW-DF2": 31, "PBEsol": 37, "HSE06-D3(BJ)": 42}, "in_plane_intensity_km_per_mol": {"PBEsol": 31}}, {"assignment": "antisymmetric N–C stretch of CH₃ on N", "at": "C116 C118", "share_percent": 74, "modes": 1, "harmonic_per_cm": {"r²SCAN+rVV10": 1181, "rev-vdW-DF2": 1155, "PBEsol": 1179, "HSE06-D3(BJ)": 1216}, "normal_intensity_km_per_mol": {"r²SCAN+rVV10": 14, "rev-vdW-DF2": 10, "PBEsol": 3.2, "HSE06-D3(BJ)": 7.5}, "in_plane_intensity_km_per_mol": {"PBEsol": 36}, "bond_Å": {"r²SCAN+rVV10": 1.443, "rev-vdW-DF2": 1.448, "PBEsol": 1.439, "HSE06-D3(BJ)": 1.437}, "force_constant_eV_per_Å2": 20.7}, {"assignment": "antisymmetric N–C stretch of CH₃ on N", "at": "C98 C100", "share_percent": 43, "mixed_with": "rock of CH₃ on N (32%)", "modes": 1, "harmonic_per_cm": {"r²SCAN+rVV10": 1138, "rev-vdW-DF2": 1110, "HSE06-D3(BJ)": 1166}, "normal_intensity_km_per_mol": {"r²SCAN+rVV10": 0.4, "rev-vdW-DF2": 0.3, "HSE06-D3(BJ)": 0.0}, "bond_Å": {"r²SCAN+rVV10": 1.466, "rev-vdW-DF2": 1.471, "PBEsol": 1.461, "HSE06-D3(BJ)": 1.458}, "force_constant_eV_per_Å2": 18.7}, {"assignment": "rock of CH₃ on N", "at": "C98 C100 C107 C109 C116 C118 C125 C127", "share_percent": 74, "mixed_with": "antisymmetric N–C stretch of CH₃ on N (14%)", "modes": 12, "harmonic_per_cm": {"r²SCAN+rVV10": 1119, "rev-vdW-DF2": 1089, "PBEsol": 1093, "HSE06-D3(BJ)": 1141}, "range_per_cm": [1078, 1171], "harmonic_with_D_per_cm": 955, "normal_intensity_km_per_mol": {"r²SCAN+rVV10": 4.2, "rev-vdW-DF2": 4.2, "PBEsol": 3.5, "HSE06-D3(BJ)": 4.3}, "in_plane_intensity_km_per_mol": {"PBEsol": 350}}, {"assignment": "antisymmetric N–C stretch of CH₃ on N", "at": "C98 C100 C125 C127", "share_percent": 51, "mixed_with": "rock of CH₃ on N (31%)", "modes": 2, "harmonic_per_cm": {"r²SCAN+rVV10": 1052, "rev-vdW-DF2": 1022, "PBEsol": 1023, "HSE06-D3(BJ)": 1070}, "range_per_cm": [1045, 1064], "normal_intensity_km_per_mol": {"r²SCAN+rVV10": 0.1, "rev-vdW-DF2": 0.1, "PBEsol": 0.2, "HSE06-D3(BJ)": 0.2}, "in_plane_intensity_km_per_mol": {"PBEsol": 7.3}, "bond_Å": {"r²SCAN+rVV10": 1.474, "rev-vdW-DF2": 1.479, "PBEsol": 1.468, "HSE06-D3(BJ)": 1.464}, "force_constant_eV_per_Å2": 17.8}, {"assignment": "symmetric N–C stretch of CH₃ on N", "at": "C98 C100 C107 C109 C116 C118", "modes": 3, "harmonic_per_cm": {"r²SCAN+rVV10": 949, "rev-vdW-DF2": 926, "PBEsol": 947, "HSE06-D3(BJ)": 977}, "range_per_cm": [935, 958], "by_field_per_cm": {"normal": 956, "in_plane": 947}, "harmonic_with_D_per_cm": 826, "normal_intensity_km_per_mol": {"r²SCAN+rVV10": 39, "rev-vdW-DF2": 37, "PBEsol": 33, "HSE06-D3(BJ)": 42}, "in_plane_intensity_km_per_mol": {"PBEsol": 210}, "bond_Å": {"r²SCAN+rVV10": 1.457, "rev-vdW-DF2": 1.462, "PBEsol": 1.452, "HSE06-D3(BJ)": 1.449}, "force_constant_eV_per_Å2": 18.9}, {"assignment": "symmetric N–C stretch of CH₃ on N", "at": "C125 C127", "modes": 1, "harmonic_per_cm": {"r²SCAN+rVV10": 899, "rev-vdW-DF2": 878, "PBEsol": 902, "HSE06-D3(BJ)": 932}, "harmonic_with_D_per_cm": 795, "normal_intensity_km_per_mol": {"r²SCAN+rVV10": 2.6, "rev-vdW-DF2": 2.4, "PBEsol": 2.3, "HSE06-D3(BJ)": 2.7}, "in_plane_intensity_km_per_mol": {"PBEsol": 18}, "bond_Å": {"r²SCAN+rVV10": 1.477, "rev-vdW-DF2": 1.483, "PBEsol": 1.471, "HSE06-D3(BJ)": 1.468}, "force_constant_eV_per_Å2": 17.4}, {"assignment": "antisymmetric Al–N stretch of N on three Al and Hf", "at": "N95", "share_percent": 67, "mixed_with": "Hf–N stretch of N on three Al and Hf (26%)", "modes": 1, "harmonic_per_cm": {"r²SCAN+rVV10": 781, "rev-vdW-DF2": 764, "PBEsol": 764, "HSE06-D3(BJ)": 788}, "harmonic_with_D_per_cm": 779, "normal_intensity_km_per_mol": {"r²SCAN+rVV10": 43, "rev-vdW-DF2": 41, "PBEsol": 41, "HSE06-D3(BJ)": 49}, "in_plane_intensity_km_per_mol": {"PBEsol": 510}, "bond_Å": {"r²SCAN+rVV10": 1.883, "rev-vdW-DF2": 1.889, "PBEsol": 1.888, "HSE06-D3(BJ)": 1.881}, "force_constant_eV_per_Å2": 8.6}, {"assignment": "antisymmetric Al–N stretch of N on three Al and Hf", "at": "N95", "modes": 1, "harmonic_per_cm": {"r²SCAN+rVV10": 721, "rev-vdW-DF2": 701, "PBEsol": 698, "HSE06-D3(BJ)": 726}, "harmonic_with_D_per_cm": 720, "normal_intensity_km_per_mol": {"r²SCAN+rVV10": 31, "rev-vdW-DF2": 26, "PBEsol": 25, "HSE06-D3(BJ)": 38}, "in_plane_intensity_km_per_mol": {"PBEsol": 610}, "bond_Å": {"r²SCAN+rVV10": 1.89, "rev-vdW-DF2": 1.898, "PBEsol": 1.897, "HSE06-D3(BJ)": 1.887}, "force_constant_eV_per_Å2": 8.5}, {"assignment": "antisymmetric Al–N stretch of N on three Al and Hf", "at": "N93", "modes": 1, "harmonic_per_cm": {"r²SCAN+rVV10": 679, "rev-vdW-DF2": 659, "PBEsol": 660, "HSE06-D3(BJ)": 684}, "harmonic_with_D_per_cm": 679, "normal_intensity_km_per_mol": {"r²SCAN+rVV10": 2.3, "rev-vdW-DF2": 0.7, "PBEsol": 0.6, "HSE06-D3(BJ)": 2.2}, "in_plane_intensity_km_per_mol": {"PBEsol": 860}, "bond_Å": {"r²SCAN+rVV10": 1.915, "rev-vdW-DF2": 1.925, "PBEsol": 1.921, "HSE06-D3(BJ)": 1.912}, "force_constant_eV_per_Å2": 7.4}, {"assignment": "Al–N stretch of N on Al and two C", "at": "N108", "share_percent": 41, "coupling_percent": 4, "modes": 1, "harmonic_per_cm": {"r²SCAN+rVV10": 604, "rev-vdW-DF2": 589, "PBEsol": 588, "HSE06-D3(BJ)": 610}, "in_plane_intensity_km_per_mol": {"PBEsol": 130}, "bond_Å": {"r²SCAN+rVV10": 1.889, "rev-vdW-DF2": 1.899, "PBEsol": 1.893, "HSE06-D3(BJ)": 1.878}, "force_constant_eV_per_Å2": 10.6}, {"assignment": "torsion of CH₃ on N", "at": "C109 C118", "share_percent": 46, "mixed_with": "motion of the slab's own bonds (15%)", "coupling_percent": 16, "modes": 5, "harmonic_per_cm": {"r²SCAN+rVV10": 332, "rev-vdW-DF2": 320, "PBEsol": 312, "HSE06-D3(BJ)": 326}, "range_per_cm": [317, 381], "harmonic_with_D_per_cm": 279, "normal_intensity_km_per_mol": {"r²SCAN+rVV10": 1.8, "rev-vdW-DF2": 1.7, "PBEsol": 2.2, "HSE06-D3(BJ)": 2.6}, "in_plane_intensity_km_per_mol": {"PBEsol": 130}}], "strongest_left_out_for_their_coupling": ["antisymmetric Al–N stretch of N on three Al and Hf", "Al–N stretch of N on Al, two C and Hf", "Al–N stretch of N on three Al and Hf", "skeletal bend at Al on four N", "skeletal bend at N on Al, two C and Hf", "skeletal bend at Hf on five N"], "agreement": "rev-vdW-DF2's wavenumbers lie a mean 2.7% below r²SCAN+rVV10's, and it agrees on the order of 50 of 50 pairs of bands 20 to 200 cm⁻¹ apart. PBEsol's wavenumbers lie a mean 2.7% below r²SCAN+rVV10's, and it agrees on the order of 46 of 46 pairs of bands 20 to 200 cm⁻¹ apart. HSE06-D3(BJ)'s wavenumbers lie a mean 1.4% above r²SCAN+rVV10's, and it agrees on the order of 50 of 50 pairs of bands 20 to 200 cm⁻¹ apart.", "positions_Å": "Al73 -2.35 4.38 12.82; Al76 -7.76 1.46 12.88; Al78 -5.09 2.94 12.62; Al87 -5.28 -0.04 13.71; Al89 -2.53 1.48 13.60; Al90 -4.96 5.86 13.63; N93 -6.03 1.77 13.79; N95 -3.49 3.11 13.60; Hf97 -4.65 2.57 15.32; C98 -1.66 2.52 16.06; N99 -2.61 1.52 15.53; C100 -2.43 0.30 16.32; H101 -1.80 2.67 17.13; H102 -0.62 2.16 15.93; H103 -1.73 3.48 15.54; H104 -2.91 0.39 17.30; H105 -1.36 0.11 16.46; H106 -2.83 -0.54 15.79; C107 -6.84 -0.45 15.91; N108 -5.45 -0.45 15.55; C109 -4.88 -1.62 16.23; H110 -7.00 -0.55 17.00; H111 -7.40 0.40 15.54; H112 -7.37 -1.38 15.51; H113 -3.94 -1.94 15.80; H114 -5.56 -2.49 16.12; H115 -4.76 -1.42 17.31; C116 -4.25 2.82 18.61; N117 -4.91 2.59 17.36; C118 -6.30 2.26 17.57; H119 -3.20 3.11 18.47; H120 -4.26 1.92 19.25; H121 -4.73 3.63 19.19; H122 -6.83 2.12 16.61; H123 -6.43 1.32 18.14; H124 -6.84 3.06 18.11; C125 -6.12 5.23 16.13; N126 -4.89 4.89 15.37; C127 -3.76 5.46 16.13; H128 -6.99 4.67 15.75; H129 -6.01 4.96 17.19; H130 -6.35 6.29 16.04; H131 -2.82 5.27 15.60; H132 -3.87 6.54 16.24; H133 -3.69 5.02 17.14"}, "difference_spectrum": {"about": "r²SCAN+rVV10's harmonic spectrum of the moving groups alone, after the step less before, for a field along the normal, with Gaussian lines 20 cm⁻¹ wide at half height. These are its largest peaks above 1000 cm⁻¹ that come from the bands given, each as the km/mol of one line of the same height. A band that only shifts makes a loss beside a gain, though one of the two can be too low or too weak to be listed. Gases aren't included. Nor are any groups that were held, whose intensities can change by as much or more, as an adsorbate screens or turns them.", "peaks": [{"per_cm": 3059, "gain": 7.4, "mostly": "antisymmetric C–H stretch of CH₃ on N"}, {"per_cm": 3017, "gain": 34, "mostly": "antisymmetric C–H stretch of CH₃ on N"}, {"per_cm": 2979, "gain": 41, "mostly": "antisymmetric C–H stretch of CH₃ on N"}, {"per_cm": 2963, "gain": 44, "mostly": "antisymmetric C–H stretch of CH₃ on N"}, {"per_cm": 2916, "gain": 76, "mostly": "symmetric C–H stretch of CH₃ on N"}, {"per_cm": 2538, "gain": 39, "mostly": "C–H stretch of CH₃ on N"}, {"per_cm": 1512, "gain": 12, "mostly": "antisymmetric deformation of CH₃ on N"}, {"per_cm": 1453, "gain": 4.4, "mostly": "umbrella of CH₃ on N"}, {"per_cm": 1275, "gain": 26, "mostly": "rock of CH₃ on N"}, {"per_cm": 1223, "gain": 2.4, "mostly": "rock of CH₃ on N"}, {"per_cm": 1181, "gain": 14, "mostly": "antisymmetric N–C stretch of CH₃ on N"}, {"per_cm": 1081, "gain": 1.2, "mostly": "rock of CH₃ on N"}]}, "notes": ["No bands were calculated before the step, where the reacting site has only bare atoms."], "run_times": ["r²SCAN+rVV10 relaxation in VASP, after a rough warm-up in PBEsol (133 atoms): 924 s on 32 vCPUs (AMD EPYC).", "r²SCAN+rVV10 force constants and dipole derivatives by finite differences in VASP, after a rough warm-up in PBEsol, 7 runs (133 atoms): 4,251 to 6,856 s each on 32 vCPUs (AMD EPYC, Intel Xeon).", "r²SCAN+rVV10 forces in two fields along the normal in VASP, after a rough warm-up in PBEsol (133 atoms): 552 s on 32 vCPUs (AMD EPYC).", "rev-vdW-DF2 relaxation in VASP, after a rough warm-up in PBEsol (133 atoms): 1,237 s on 16 vCPUs (AMD EPYC).", "rev-vdW-DF2 force constants and dipole derivatives by finite differences in VASP, after a rough warm-up in PBEsol, 7 runs (133 atoms): 3,966 to 9,037 s each on 16 vCPUs (AMD EPYC).", "rev-vdW-DF2 forces in two fields along the normal in VASP, after a rough warm-up in PBEsol (133 atoms): 461 s on 16 vCPUs (AMD EPYC).", "PBEsol relaxation in VASP, after a rough warm-up in PBEsol (133 atoms): 696 s on 16 vCPUs (AMD EPYC).", "PBEsol force constants and dipole derivatives by finite differences in VASP, after a rough warm-up in PBEsol, 7 runs (133 atoms): 1,978 to 4,412 s each on 16 vCPUs (AMD EPYC).", "PBEsol Born charges by perturbation theory in VASP, after a rough warm-up in PBEsol (133 atoms): 2,112 s on 16 vCPUs (AMD EPYC).", "PBEsol forces in two fields along the normal in VASP, after a rough warm-up in PBEsol (133 atoms): 368 s on 16 vCPUs (Intel Xeon).", "HSE06-D3(BJ) relaxation in VASP, after a rough warm-up in PBEsol (133 atoms): 5,432 s on 32 vCPUs (AMD EPYC).", "HSE06-D3(BJ) force constants and dipole derivatives by finite differences in VASP, after a rough warm-up in PBEsol, 14 runs (133 atoms): 3,621 to 21,642 s each on 32 vCPUs (AMD EPYC, Intel Xeon)."]}